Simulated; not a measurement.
{"formula": "AgAl3As2Te2", "space_group": "P-4m2", "property": "point defect", "of": {"defect": "Ag vacancy"}, "method": {"name": "HSE06 supercell at one k-point, with the atoms held where r²SCAN+rVV10 left them after a search in PBEsol, and corrected for its size", "program": "VASP 6.6.1, with our DFT code for the band gap and the permittivities, and pydefect 0.10.1 for the correction"}, "notes": ["Charges from +1 to −1 were calculated, in a supercell of 64 atoms whose images lie 11.7 Å apart. There, at one mean-value k-point, away from Γ, VASP relaxed six defect structures with PBEsol, and then, with r²SCAN+rVV10, the best at each charge that the defect held. A relaxation stops, often at its first step in the second functional, once it is predicted to gain under 4 meV more in the first or 8 meV in the second, and that gain is counted. One that runs out of steps may have up to 50 meV left. The size correction (after Kumagai and Oba) uses a static permittivity of 9.8.", "A shallow level's depth isn't the hybrid's own, since the model takes its mass and permittivity from the study in r²SCAN.", "The remaining notes are on the crystal's structure and ground state.", "r²SCAN+rVV10 puts Cu's and Ag's filled d levels too high, so such a compound's gap is typically 0.6 to 1.1 eV too narrow, and can close."], "caution": "Some of these results are doubtful; see the notes after them.", "values": {"host_band_gap_eV": 1.53, "stable_charges": [0, -1], "transition_levels": [{"charges": "0/-1", "above_valence_band_eV": 0.09, "below_conduction_band_eV": 1.44, "kind": "shallow acceptor"}]}, "structure": {"cell": {"a": 4.123, "c": 12.369}, "sites": [["Ag", "1a", 0, 0, 0], ["Al", "1d", 0, 0, 0.5], ["Al", "2f", 0.5, 0.5, 0.2775], ["As", "2g", 0, 0.5, 0.3886], ["Te", "2g", 0, 0.5, 0.8522]], "relaxed_in": "r²SCAN+rVV10", "starting_structure": "a calculated one, made by putting other elements into a structure from the Materials Project or the Crystallography Open Database and relaxing it with the learned potential PET-OMat"}, "ground_state": {"method": "r²SCAN+rVV10", "program": "our DFT code", "energy_above_hull_meV_per_atom": 32, "magnetic_order": "none"}, "notes_on_the_results": {"notes": ["VASP then ran HSE06 on two of the defect's structures and on the perfect cell, with the atoms held. Those are the states that were stable in r²SCAN or might become so, and the hybrid hasn't tested any other charge. The valence-band top is the perfect cell's highest level, moved by r²SCAN's step from its k-point to the true top, and the gap of 1.5 eV is HSE06's by our DFT code. These values leave out spin–orbit coupling, which narrows the ground state's gap by 0.03 eV.", "As the Fermi level rises through the gap, the defect's charge goes from 0 to −1. (0/−1) is shallow: no deeper state of its hole was found, and a hydrogen-like model with a calculated band mass of 0.67 free-electron masses binds it by roughly 0.094 eV. No positive state was found to be stable in the gap.", "Counting from the valence-band top, the study from r²SCAN+rVV10's energies, in the same gap, has (0/−1) shallow, about 0.094 eV from the valence-band top by a hydrogen-like model.", "At a charge of −1, its 4 nearest Te (at first 2.76 Å away) move about 0.2 Å inwards.", "In HSE06 some of the charge is in a band at a charge of 0, so that state is left out.", "These further numbers aren't settled. A state at a charge of 0 isn't counted, since some of the charge is in a band. If it is counted, then by HSE06's own states, at 0 and −1, (0/−1) lies 0.29 eV above the valence-band top. The energy of so spread a hole depends on the cell. At its one k-point, the perfect crystal's highest filled level lies 0.02 eV below the valence-band top, and the hole gains up to 0.08 eV by exchange with itself."], "on_the_method": {"known_error": "This sort of defect wasn't checked systematically, but donors' levels deeper than 0.1 eV were 0.3 eV from measured ones on average, and anion vacancies' 0.5 eV."}}, "run_times": {"this_property": ["Our DFT code, r²SCAN single point, 2 runs (8 atoms): 10 s (50 k-points) and 10 s (243 k-points) on 4 vCPUs.", "Our DFT code, r²SCAN single point with band energies, 2 runs (8 atoms, 50 k-points): 9 s (bands at 10 k-points) and 12 s (bands at 42 k-points) on 4 vCPUs (AMD EPYC).", "Our DFT code, HSE06 single point with band energies (8 atoms, 147 k-points, bands at 3 k-points): 1.8 min on 16 vCPUs (AMD EPYC).", "Our DFT code, r²SCAN single point with band energies (8 atoms, 147 k-points, bands at 4 k-points): 8 s on 4 vCPUs (AMD EPYC).", "Our DFT code, r²SCAN DFPT Γ-point phonons, permittivity and Born charges with their ground state (8 atoms, 128 k-points, 432-point k-mesh for the density and further k-points of its own for the field's response): 54 s on 16 vCPUs (AMD EPYC).", "pydefect, finite-size charge corrections, 6 runs: 2 s each on 4 vCPUs (AMD EPYC), summing to 12 s.", "Its runs, timed or not, include those on the perfect crystal, and the semilocal search for the defect's structures."]}}